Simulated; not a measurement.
{"film": "amorphous In–W oxide (In:W = 14:1)", "defect": "one added H", "series": "Added H atoms in amorphous In–W oxide (In:W = 14:1), from site to site", "method": "Plane-wave PAW DFT in our DFT code, at the one k-point (¼, ¼, ¼) and at the film's own fixed lattice. r²SCAN found the structures, with the middle of a smooth cutoff at 330 eV in the searches and then at 540 eV. HSE06, DD-PBE0 and HISS are single points at those structures, at 510 eV. DD-PBE0 has 1/ε∞ = 0.24 of exact exchange, by the film's calculated ε∞, and HISS is a double range-separated hybrid. An even number of electrons was relaxed without spin, and then tested for a lower magnetic state in r²SCAN, but in the hybrids' single points only at saddles with a narrow gap, and where W has about a fifth or more of r²SCAN's highest filled level. \"HSE06, relaxed\" is no single point, but has each structure converged again in HSE06. At each charge DFT relaxed starting structures about the site, and for a full shell that stayed there a learned potential proposed more. The lowest form at the site was taken, which needn't be the lowest in the cell. Where hops were searched, it then settled, step by step, into any lower minimum that it reaches with its electrons kept, either over less than 0.2 eV or, if that minimum is no hop away, by a way no higher than its lowest hop. Values are for the settled form unless they say otherwise. No search was made for single electrons on one or two W ions, which r²SCAN may not hold. H was searched throughout one sphere, of radius 3.5 Å about an O, so its forms lie at different places. At +1 it's a hydroxyl. At −1 it was searched as H⁻ on metal, and separately as a hydroxyl beside two electrons that metals trap within 4.2 Å of the H, and a level takes the lower of those in each method unless it says otherwise. That second search mostly began by drawing two metals together as the O between them made way, or by making room for a lone pair on any Sn, Sb or Ge. It had no learned potential, hops or settling, so how fast its form arises is unknown, and charge 0 wasn't started from it. A hop moves an O or H by over 1.5 Å to another site, or changes what an H is bonded to. It keeps any trapped electrons at every minimum and saddle on its way, and in r²SCAN has a barrier back of at least 0.15 eV. Its barrier is r²SCAN's highest saddle over the start, with no zero-point energy or correction for images. Where it has several, those within 0.1 eV of that one were tested too, and some lower ones, as where its prefactor is large. Its rate adds the waiting time over any of them that lengthens the wait by a quarter or more in some method. An untested one may still be the slowest. A rate is along that one way, and counts no time in any minimum but the start. A hop's end may fall further. A single hop may be undone, so these aren't the activation energies of diffusion. Climbing-image nudged elastic bands (NEBs) ran towards the likeliest neighbouring minima. A saddle was sought at each hump, and any that converged was relaxed down both sides, until saddles, or NEBs with no hump, joined the two ends, or a few rounds had run. The lowest hops found are given, with each sort of end in turn. Rates are from harmonic transition-state theory with quantum modes and no thermal expansion, times Skodje and Truhlar's tunnelling factor for a parabolic barrier. A prefactor is one saddle's rate divided by exp(−barrier/kT), so it includes the zero-point energy, which the barrier leaves out. Every method's rate has r²SCAN's prefactor, in which any other mode within 15 cm⁻¹ of zero counts as 15. The modes are the whole cell's, at the lower cutoff. Structures and charges are r²SCAN's. A metal counts as bonded to O and to H within 2.65 and 2.45 Å for In and 2.55 and 2.25 Å for W. A bond to O is broken or made if it passes that by 0.15 Å on both sides. Coordinates are in Å from the O, the vacant site, the H or the middle of two H.", "film's_making": "The film is modelled by 6 cubic and periodic cells of 156 atoms, with no surface and no hydrogen of their own. They're fully oxidised (In at +3, W at +6), so no cation dopes them, and they have no carriers. A learned potential cooled each from a melt, at 30 K/ps from 1,900 to 700 K, at no pressure. Its cations began mixed at random, and cells so small can't show whether they would separate. 1 more of this film's cells was dropped for beginning to crystallise. r²SCAN relaxed the cells to zero pressure, though a cube keeps a shear stress, mostly of 1 to 2 GPa, and aged them: it put a vacancy (neutral, and +2) or a proton at each O, or a hydride beside each metal atom, relaxed, undid that and relaxed again, and kept forms that were over 0.04 eV lower with no O–O or metal–metal bond. A wider search can still find lower ones. A sputtered or ALD film isn't made so, and its structure may differ.", "known_errors": "A random sample of defects was repeated, across some tens of amorphous oxides of In or Sn with various other cations. At the same structures, 55 r²SCAN barriers differed in VASP by 0.04 eV (root mean square; 5% of their mean). Against the RPA at the same structures, 227 barriers differed by 14% of their mean in r²SCAN, 8% in HSE06, 7% in DD-PBE0 and 18% in HISS (root mean squares). On average r²SCAN's were 7% lower, and HISS's 7% higher. The following tests are of the same methods in amorphous In–Ga–Zn oxides, and not in this film. At 34 sites r²SCAN's search was repeated with twice the effort and another seed. Of their 50 lowest barriers, 37 stayed within 0.05 eV. The rest moved by a median of 24%, and three several-fold, mostly as the defect began in another form. At the full cutoff and with opposite finite differences, 12 hops' r²SCAN prefactors moved by 0.08 of a decade (root mean square; 20%), but the harmonic approximation itself wasn't tested. Converged again in cells eight times as large, in r²SCAN at the lower cutoff, 61 barriers moved by 0.10 eV (root mean square; 12% of their mean), and most where the defect rearranges the film widely. Nine more had saddles whose filled level lay over r²SCAN's conduction edge or within 0.3 eV of it, and at least four of those ionised. Even with their electrons kept at the defect, the nine fell by 25% on average (17% in HSE06 at those structures), and two by over 75%. ", "lab_check": "Nothing that this method gives for defects in this film has been checked against measurements. Against six measured amorphous oxides with Sn or Mg, HSE06's gaps were on average 31% too narrow, and HISS's and DD-PBE0's 12 and 15% off (root mean squares). What follows is of the same method in oxides of In, Ga and Zn alone. We found no measurement of single hops in a film, or of H⁻'s, so only H⁺'s long-range diffusion was tested. For H⁺ in crystalline In₂O₃, HSE06's diffusivity at 450 °C was 6 times the measured one, within our bar of 30 times, but its activation energy was 44% (0.21 eV) too high, which misses our bar of 25%. In amorphous InGaZnO₄, HSE06's diffusivity (a geometric mean of eight cells) was off from four measured ones by a factor of 12 (from the logarithms' root mean square), within the bar of 30, being about 12 times too low at 100 °C and 19 times too high at 400. Its activation energy was 54% (0.44 eV) over the slope through those four, which misses the bar of 25%, and the other methods' were 46 to 68% over. The search was widened after the first comparison, in which HSE06 had a factor of 14 and 61%. The four are from one study, by way of a later paper's figure, of films rich in H whose ratio we took to be 1:1:1, and don't lie on one line: deuterium's slope up to 200 °C is 0.89 eV, and H's from 300 °C is 1.29. In crystalline ZnO, where we set no bar as measured slopes disagree, HSE06's diffusivity at 300 °C was about 85 times two measured ones, which traps may lower. Models of films' anneals and transistors' drift that were built on like calculations have missed their tests against measurements.", "cell": {"atoms": "In56 W4 O96", "side_Å": 12.72, "film's_density_g/cm³": 7.04}, "site": "cell 1, site 88, an O that was chosen at random, apart from its cell's others", "charges": [{"charge": "+1", "start": {"hydrogen_is": "a hydroxyl", "hydrogen": [{"nearest_O_Å": 1.019, "next_O_Å": 1.53, "between_those_O_Å": 2.55, "nearest_O's_metals": "In at 2.19 Å (5 O), In at 2.25 Å (5 O), In at 2.41 Å (6 O)", "Bader_charge_e": 0.61}]}, "search": "32 relaxations at neighbouring places, 75 NEBs and 97 saddles", "hops": [{"hop": "the proton moves to another O", "saddles_on_the_way": 3, "at_the_highest": "H turns on its O", "H_moves_Å": [2.93], "film's_change": {"furthest_move": "In by 1.07 Å", "move_over_0.5_Å": "4 In and 10 O", "bonds_broken": "9 In–O", "bonds_made": "10 In–O and 1 W–O"}, "saddle": {"its_unstable_mode_moves_most": "H", "hydrogen": [{"nearest_O_Å": 0.969, "next_O_Å": 1.95, "between_those_O_Å": 2.73, "nearest_O's_metals": "In at 2.18 Å (6 O), In at 2.25 Å (6 O), In at 2.62 Å (7 O)", "Bader_charge_e": 0.56}], "atoms_within_3.5_Å_of_the_moving_H_xyz": "H 0.00 0.00 0.00; O 0.37 0.32 -0.84; O -1.78 -0.49 0.63; In -1.78 0.03 -1.43; In 2.17 1.10 0.12; In -0.42 -0.75 2.31; O 1.68 -0.17 1.83; O 1.30 -2.31 0.09; O 0.86 2.73 0.69; In 0.51 -2.33 -1.81; O -0.61 1.51 2.65; O -2.23 2.08 -0.89; In -1.72 2.53 1.08; O -1.20 -1.55 -2.71; O 1.86 -0.78 -2.72", "imaginary_wavenumber_cm⁻¹": 300}, "end": {"hydrogen_is": "a hydroxyl", "hydrogen": [{"nearest_O_Å": 0.973, "next_O_Å": 2.01, "between_those_O_Å": 2.68, "nearest_O's_metals": "In at 2.21 Å (6 O), In at 2.27 Å (7 O), In at 2.28 Å (6 O)", "Bader_charge_e": 0.57}]}, "end_over_the_start_eV": {"r²SCAN": 0.26, "HSE06": 0.37, "DD-PBE0": 0.35, "HISS": 0.46, "HSE06, relaxed": 0.36}, "barrier_eV": {"r²SCAN": 0.68, "HSE06": 0.78, "DD-PBE0": 0.77, "HISS": 0.86, "HSE06, relaxed": 0.78}, "barrier's_range_across_methods": {"eV": 0.18, "percent_of_their_mean": 23}, "zero-point_change_eV": -0.08, "rates": {"100 °C": {"prefactor_THz": 760.0, "log10_of_the_rate_per_second": {"r²SCAN": 5.7, "HSE06": 4.4, "DD-PBE0": 4.5, "HISS": 3.3, "HSE06, relaxed": 4.4}, "range_in_decades": 2.4, "H's_rate_over_D's": 1.2}, "250 °C": {"prefactor_THz": 690.0, "log10_of_the_rate_per_second": {"r²SCAN": 8.3, "HSE06": 7.4, "DD-PBE0": 7.5, "HISS": 6.6, "HSE06, relaxed": 7.4}, "range_in_decades": 1.7, "H's_rate_over_D's": 1.2}, "400 °C": {"prefactor_THz": 700.0, "log10_of_the_rate_per_second": {"r²SCAN": 9.8, "HSE06": 9.0, "DD-PBE0": 9.1, "HISS": 8.4, "HSE06, relaxed": 9.0}, "range_in_decades": 1.3, "H's_rate_over_D's": 1.2}}}, {"hop": "the proton moves to another O", "saddles_on_the_way": 3, "H_moves_Å": [2.4], "film's_change": {"furthest_move": "In by 1.29 Å", "move_over_0.5_Å": "4 In and 11 O", "bonds_broken": "9 In–O", "bonds_made": "10 In–O and 1 W–O"}, "saddle": {"its_unstable_mode_moves_most": "H", "hydrogen": [{"nearest_O_Å": 1.179, "next_O_Å": 1.31, "between_those_O_Å": 2.49, "nearest_O's_metals": "In at 2.13 Å (5 O), In at 2.25 Å (5 O), In at 2.33 Å (6 O)", "Bader_charge_e": 0.59}], "atoms_within_3.5_Å_of_the_moving_H_xyz": "H 0.00 0.00 0.00; O 0.36 -1.09 0.27; O -0.35 1.17 -0.48; In -0.38 -1.54 -1.67; In 1.28 2.07 0.56; O 0.85 0.76 2.25; O 1.08 0.05 -2.40; In 2.22 -0.66 1.47; In -2.47 0.99 -0.92; O -2.69 0.41 1.07; In -1.27 0.27 2.66; O 2.98 0.73 0.13; O -2.11 -0.61 -2.32; In -0.12 -3.18 1.19; In 0.15 2.10 -2.67", "imaginary_wavenumber_cm⁻¹": 963}, "end": {"hydrogen_is": "a hydroxyl", "hydrogen": [{"nearest_O_Å": 0.969, "next_O_Å": 2.11, "between_those_O_Å": 2.72, "nearest_O's_metals": "In at 2.18 Å (5 O), In at 2.25 Å (6 O), In at 2.33 Å (5 O)", "Bader_charge_e": 0.57}]}, "end_over_the_start_eV": {"r²SCAN": 0.46, "HSE06": 0.6, "DD-PBE0": 0.59, "HISS": 0.73, "HSE06, relaxed": 0.61}, "barrier_eV": {"r²SCAN": 0.73, "HSE06": 0.94, "DD-PBE0": 0.92, "HISS": 1.2, "HSE06, relaxed": 0.95}, "barrier's_range_across_methods": {"eV": 0.47, "percent_of_their_mean": 49}, "zero-point_change_eV": -0.2, "rates": {"100 °C": {"prefactor_THz": 23000.0, "log10_of_the_rate_per_second": {"r²SCAN": 6.5, "HSE06": 3.6, "DD-PBE0": 3.9, "HISS": 0.2, "HSE06, relaxed": 3.5}, "range_in_decades": 6.3, "H's_rate_over_D's": 3.5}, "250 °C": {"prefactor_THz": 6100.0, "log10_of_the_rate_per_second": {"r²SCAN": 8.7, "HSE06": 6.7, "DD-PBE0": 6.9, "HISS": 4.2, "HSE06, relaxed": 6.6}, "range_in_decades": 4.5, "H's_rate_over_D's": 2.4}, "400 °C": {"prefactor_THz": 3200.0, "log10_of_the_rate_per_second": {"r²SCAN": 10.0, "HSE06": 8.5, "DD-PBE0": 8.6, "HISS": 6.5, "HSE06, relaxed": 8.4}, "range_in_decades": 3.5, "H's_rate_over_D's": 2.0}}, "notes": ["Its prefactor is unusually large, as the modes are much softer at the saddle. The harmonic rate may be too high, or another of its saddles may limit it."]}, {"hop": "the proton moves to another O", "saddles_on_the_way": 5, "at_the_highest": "a rearrangement on the way", "H_moves_Å": [2.83], "film's_change": {"furthest_move": "In by 1.30 Å", "move_over_0.5_Å": "6 In and 12 O", "bonds_broken": "13 In–O", "bonds_made": "10 In–O and 1 W–O"}, "saddle": {"its_unstable_mode_moves_most": "In", "hydrogen": [{"nearest_O_Å": 0.983, "next_O_Å": 1.76, "between_those_O_Å": 2.57, "nearest_O's_metals": "In at 2.19 Å (6 O), In at 2.19 Å (6 O), In at 2.21 Å (5 O)", "Bader_charge_e": 0.57}], "moving_O's_metals": "In at 2.24 Å (6 O), In at 2.27 Å (6 O), In at 2.33 Å (6 O), In at 2.41 Å (7 O)", "atoms_within_3.5_Å_of_the_moving_O_xyz": "O 0.00 0.00 0.00; In 1.64 0.97 1.17; In -0.78 -0.95 1.91; In 0.98 0.67 -2.01; In -1.98 -0.68 -1.20; H 0.27 -1.75 -2.02; O 1.22 -1.51 -2.09; O 0.37 2.70 0.94; O -2.42 -1.54 0.71; O 2.46 1.49 -0.76; O 1.01 -2.24 1.72; O -0.75 -2.73 -0.98; In 1.29 -2.71 -0.25; O -1.03 0.54 -2.79; In -1.95 2.00 1.17; O 0.87 0.12 2.94; O -2.63 1.46 -0.69; O -2.03 0.63 2.64", "imaginary_wavenumber_cm⁻¹": 69}, "end": {"hydrogen_is": "a hydroxyl", "hydrogen": [{"nearest_O_Å": 0.976, "next_O_Å": 1.88, "between_those_O_Å": 2.63, "nearest_O's_metals": "In at 2.16 Å (6 O), In at 2.22 Å (6 O), In at 2.22 Å (5 O)", "Bader_charge_e": 0.57}]}, "end_over_the_start_eV": {"r²SCAN": 0.8, "HSE06": 0.85, "DD-PBE0": 0.84, "HISS": 0.89, "HSE06, relaxed": 0.83}, "barrier_eV": {"r²SCAN": 1.06, "HSE06": 1.19, "DD-PBE0": 1.18, "HISS": 1.35, "HSE06, relaxed": 1.19}, "barrier's_range_across_methods": {"eV": 0.29, "percent_of_their_mean": 24}, "zero-point_change_eV": -0.06, "other_saddles_that_slow_it": [{"over_r²SCAN's_highest_eV": {"r²SCAN": -0.16, "HSE06": -0.23, "DD-PBE0": -0.22, "HISS": -0.29}, "imaginary_wavenumber_cm⁻¹": 109, "zero-point_change_eV": -0.05, "prefactor_THz": {"100 °C": 170.0, "250 °C": 160.0, "400 °C": 160.0}}], "rates": {"100 °C": {"prefactor_THz": 1900.0, "log10_of_the_rate_per_second": {"r²SCAN": 0.9, "HSE06": -0.9, "DD-PBE0": -0.6, "HISS": -3.0, "HSE06, relaxed": -0.8}, "range_in_decades": 3.9, "H's_rate_over_D's": 0.8}, "250 °C": {"prefactor_THz": 1900.0, "log10_of_the_rate_per_second": {"r²SCAN": 5.0, "HSE06": 3.7, "DD-PBE0": 3.9, "HISS": 2.3, "HSE06, relaxed": 3.8}, "range_in_decades": 2.7, "H's_rate_over_D's": 0.9}, "400 °C": {"prefactor_THz": 2000.0, "log10_of_the_rate_per_second": {"r²SCAN": 7.1, "HSE06": 6.3, "DD-PBE0": 6.4, "HISS": 5.2, "HSE06, relaxed": 6.3}, "range_in_decades": 2.0, "H's_rate_over_D's": 0.9}}, "notes": ["Its prefactor is unusually large, as the modes are much softer at the saddle. The harmonic rate may be too high.", "Its rates, and H's over D's (in r²SCAN), count the other saddle given too, while the barrier and the prefactor beside them are those of r²SCAN's highest alone. A height over it is from single points at both saddles, as the search left them, with spin tested only at a narrow gap. Relaxed HSE06 takes HSE06's."]}], "notes": ["The search ended while the defect was still finding lower forms, so few of this one's hops were tried."]}, {"charge": "−1", "start": {"hydrogen_is": "H on metal", "hydrogen": [{"nearest_O_Å": 2.566, "its_metals": "In at 1.83 Å (5 O), In at 1.86 Å (5 O)", "Bader_charge_e": -0.4}]}, "search": "22 relaxations at neighbouring places, 11 NEBs and 17 saddles", "ionising": "It can give electrons to the conduction band, as it becomes a hydroxyl. In r²SCAN the lowest such way found has its top 0.81 eV over the start. That is only an upper bound, and has no rate, since the band lies well over its true edge at this k-point. That way is lower than any hop that was found at this charge, so in r²SCAN it would probably ionise first.", "hops": [{"hop": "H moves among the metals", "saddles_on_the_way": 1, "H_moves_Å": [3.79], "film's_change": {"furthest_move": "O by 1.19 Å", "move_over_0.5_Å": "3 O", "bonds_broken": "4 In–O", "bonds_made": "3 In–O"}, "saddle": {"its_unstable_mode_moves_most": "H", "hydrogen": [{"nearest_O_Å": 2.282, "its_metals": "In at 1.83 Å (6 O), In at 2.34 Å (5 O)", "Bader_charge_e": -0.38}], "atoms_within_3.5_Å_of_the_moving_H_xyz": "H 0.00 0.00 0.00; In 0.64 1.33 -1.07; O 0.74 1.80 1.19; In -1.36 0.84 1.71; O -0.23 -2.24 0.99; O -2.31 -0.80 0.60; O -1.40 1.05 -1.94; O -1.12 -1.94 -1.64; O 1.16 -0.27 -2.66; W -1.70 -2.40 -0.03; In 1.91 0.74 2.59; In 2.84 -0.98 -1.69; O 2.67 1.93 -1.00; O -0.10 0.60 3.43", "imaginary_wavenumber_cm⁻¹": 294}, "end": {"hydrogen_is": "H on metal", "hydrogen": [{"nearest_O_Å": 2.325, "its_metals": "In at 1.89 Å (4 O), In at 2.02 Å (5 O)", "Bader_charge_e": -0.41}]}, "end_over_the_start_eV": {"r²SCAN": 0.05, "HSE06": 0.01, "DD-PBE0": 0.02, "HISS": 0.04, "HSE06, relaxed": 0.05}, "barrier_eV": {"r²SCAN": 1.32, "HSE06": 1.38, "DD-PBE0": 1.37, "HISS": 1.52, "HSE06, relaxed": 1.4}, "barrier's_range_across_methods": {"eV": 0.2, "percent_of_their_mean": 14}, "zero-point_change_eV": -0.08, "rates": {"100 °C": {"prefactor_THz": 770.0, "log10_of_the_rate_per_second": {"r²SCAN": -3.0, "HSE06": -3.7, "DD-PBE0": -3.6, "HISS": -5.7, "HSE06, relaxed": -4.0}, "range_in_decades": 2.7, "H's_rate_over_D's": 1.6}, "250 °C": {"prefactor_THz": 540.0, "log10_of_the_rate_per_second": {"r²SCAN": 2.0, "HSE06": 1.5, "DD-PBE0": 1.6, "HISS": 0.1, "HSE06, relaxed": 1.3}, "range_in_decades": 1.9, "H's_rate_over_D's": 1.4}, "400 °C": {"prefactor_THz": 460.0, "log10_of_the_rate_per_second": {"r²SCAN": 4.7, "HSE06": 4.4, "DD-PBE0": 4.4, "HISS": 3.3, "HSE06, relaxed": 4.2}, "range_in_decades": 1.5, "H's_rate_over_D's": 1.3}}}]}], "note_on_the_runs": "A run of rough relaxations has up to four, with the time of all and the steps of the longest.", "run_times": ["rough r²SCAN relaxations of a search, in our DFT code, 16 runs (157 atoms): 149 to 1,332 s each on 4 vCPUs (AMD EPYC, Intel Xeon).", "rough r²SCAN bands, with their saddles and descents, in our DFT code, 86 runs (157 atoms): 283 to 7,563 s each on 4 vCPUs (AMD EPYC, AMD EPYC 9755, Intel Xeon).", "r²SCAN saddle search and single point, in our DFT code, 5 runs (157 atoms): 515 to 763 s each on 8 vCPUs (Intel Xeon).", "single points in HSE06, DD-PBE0, HISS, with the search for lower states, in our DFT code, 8 runs (157 atoms): 41 to 43 s each on one H100.", "HSE06 saddle search and single point, in our DFT code, 4 runs (157 atoms): 30 to 42 s each on one H100.", "r²SCAN relaxation and single point, in our DFT code, 4 runs (157 atoms): 224 to 766 s each on 8 vCPUs (AMD EPYC, Intel Xeon).", "HSE06 relaxation and single point, in our DFT code, 4 runs (157 atoms): 24 to 25 s each on one H100.", "the whole cell's rough r²SCAN force constants, by finite differences, in our DFT code, 8 runs (157 atoms): 156 to 177 s each on one H100.", "single points in r²SCAN, HSE06, DD-PBE0, HISS, with the search for lower states, in our DFT code, 3 runs (157 atoms): 47 to 48 s each on one H100."]}